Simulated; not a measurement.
{"formula": "Ce4N2Te3", "space_group": "C2/m", "property": "relaxed structure and formation energy", "method": {"name": "r²SCAN+rVV10", "program": "dft", "known_error": "On compounds with a large volume per atom in our tests, it missed measured formation enthalpies by 0.06 eV per atom and volumes by 1.7% on average. Its competing phases and elements may have used any of our builds. Put on one zero, their energies agreed within 0.13 meV per atom in nine of ten, but about one magnetic run in fifty ended in another state."}, "notes": ["A learned potential took the relaxation's first steps, and DFT finished it. No distortion of lower symmetry was looked for, except any that an order of spins or orbitals brings, so the crystal may be unstable against one.", "The values with spin–orbit coupling rest on a further run, with no atom moved and the spins started along c. All the others leave it out.", "The hull is built from a list of measured and predicted phases of these elements, in the same method. Most of those were relaxed by a learned potential and then loosely by DFT, which in a few left the potential's cell as it was.", "A label such as Ce1 counts that element's sites, in the structure's order.", "The formation energy is relative to fcc Ce, N₂ molecules and trigonal Te.", "r²SCAN leaves the 4f electron of trivalent Ce at the Fermi level, which can make an insulator a metal. A partly filled 4f shell has several states in r²SCAN, and a calculation can end in one that is up to 0.1 eV per atom above the lowest.", "r²SCAN+rVV10 can give a metal moments that are too large, or that the real one lacks, and can choose the wrong order.", "The moment on Ce is the spin alone, without the orbital moment, which opposes the spin and is usually larger."], "caution": "Some of these results are doubtful; see the notes after them.", "values": {"formation_energy_eV_per_atom": -1.801, "energy_above_hull_meV_per_atom": 21, "cohesive_energy_eV_per_atom": 5.63, "band_gap_eV": 0.0, "states_at_fermi_level_per_eV_per_atom": 0.66, "unenhanced_sommerfeld_coefficient_mJ_per_K2_per_mol_of_atoms": 1.56, "density_g_per_cm3": 6.6, "volume_Å3_per_atom": 27.14, "magnetic_order": "antiferromagnetic", "kind_of_order_is_decided_in_this_method": true, "net_moment_μB_per_formula_unit": 0.0, "formation_energy_with_spin_orbit_eV_per_atom": -1.795, "band_gap_with_spin_orbit_eV": 0.0, "states_at_fermi_level_with_spin_orbit_per_eV_per_atom": 0.65, "dimensions_of_bonding": 3, "is_polar": false, "nearest_neighbours_Å": {"Ce–N": 2.19, "Ce–Te": 3.12}, "neighbours": {"Ce1": "3 N (1 at 2.31 and 2 at 2.46 Å) and 5 Te (1 at 3.43, 2 at 3.64 and 2 at 3.65 Å) [CeN₃Te₅ square antiprism]", "Ce2": "1 N at 2.19 Å and 5 Te (2 at 3.12, 2 at 3.19 and 1 at 3.49 Å) [CeNTe₅ octahedron, uneven bonds, angles 81 to 101°]", "N": "4 Ce (1 at 2.19, 1 at 2.31 and 2 at 2.46 Å)", "Te1": "6 Ce (4 at 3.12 and 2 at 3.43 Å)", "Te2": "7 Ce at 3.19 to 3.65 Å"}, "shortest_distances_of_other_pairs_Å": {"Ce–Ce": 3.67}, "lowest_mixture_of_other_formulas": [{"formula": "Ce3N2Te2", "space_group": "Pnma", "share_of_atoms": 0.778, "formation_energy_eV_per_atom": -1.817, "structure_is_by_analogy": true}, {"formula": "CeTe", "space_group": "Fm-3m", "share_of_atoms": 0.222, "formation_energy_eV_per_atom": -1.684, "structure_is_from": "the Materials Project"}], "energy_above_that_mixture_meV_per_atom": -14}, "structure": {"cell": {"a": 14.202, "b": 4.21, "c": 9.509, "beta": 120.79}, "sites": [["Ce", "4i", 0.1272, 0, 0.4184], ["Ce", "4i", 0.3114, 0, 0.868], ["N", "4i", 0.3064, 0, 0.6344], ["Te", "2a", 0, 0, 0], ["Te", "4i", 0.3855, 0, 0.279]], "relaxed_in": "r²SCAN+rVV10", "before_relaxation": {"source": "a calculated one from the Alexandria database", "space_group": "C2/m", "cell": {"a": 14.011, "b": 4.132, "c": 9.354, "beta": 120.2}, "sites": [["Ce", "4i", 0.1252, 0, 0.4151], ["Ce", "4i", 0.3102, 0, 0.8722], ["N", "4i", 0.3055, 0, 0.6332], ["Te", "2a", 0, 0, 0], ["Te", "4i", 0.3897, 0, 0.2825]]}}, "notes_on_the_results": {"notes": ["The states at the Fermi level are averaged over about 0.1 eV. Its bands overlap so little that this average may be what gives it most of them, so they and the Sommerfeld coefficient are only rough.", "Through its 3 N and 5 Te, Ce1 shares faces with 4 Ce, edges with 9 Ce, and corners with 7 Ce. Through its 1 N and 5 Te, Ce2 shares a face with 1 Ce, edges with 10 Ce, and corners with 8 Ce (Ce–Te–Ce 110 to 180°).", "The crystal lies 21 meV per atom above another structure of this formula, one from the Materials Project in space group Pnma. That structure has a formation energy of −1.822 eV per atom and 27.3 Å³ per atom, and is listed with 36 atoms in its primitive cell. On its own mesh of k-points, that structure's gap is 0.2 eV in r²SCAN+rVV10 (a full calculation may find another magnetic order, and a gap that differs by about 1 eV). The Materials Project or the COD lists a sample in that space group.", "Any gap is under 0.05 eV, as the valence and conduction bands touch or nearly do."]}, "run_times": {"relaxation_and_ground_state": ["The learned potential PET-MAD, first guess at the structure, which DFT may not use (9 atoms): 14 s on 4 vCPUs (AMD EPYC).", "r²SCAN+rVV10 single point (9 atoms, 48 k-points, spin-polarised): 3.4 min on 4 vCPUs (Intel Xeon).", "r²SCAN+rVV10 single point, 21 runs (spin-polarised): from 33 s (18 atoms, 72 k-points, light settings) to 13 min (9 atoms, 384 k-points) on 16 vCPUs, summing to 78 min.", "r²SCAN+rVV10 relaxation, 3 runs (spin-polarised): from 12 min (9 atoms, 189 k-points, 9 steps) to 35 min (9 atoms, 189 k-points, 10 steps) on 16 vCPUs (Intel Xeon), summing to 62 min.", "r²SCAN+rVV10 single point (9 atoms, 144 k-points, light settings): 23 s on 4 vCPUs (Intel Xeon).", "r²SCAN+rVV10 single point, 10 runs (18 atoms, spin-polarised, light settings): from 23 s to 53 s (both of those: 72 k-points) on 16 vCPUs (Intel Xeon), summing to 5.8 min.", "r²SCAN+rVV10 relaxation, stopped by an error (9 atoms, 189 k-points, spin-polarised): 5.5 min on 16 vCPUs (Intel Xeon).", "r²SCAN+rVV10 single point with band energies (18 atoms, 192 k-points, bands at 138 k-points, spin-polarised): 5.0 min on 16 vCPUs (Intel Xeon).", "r²SCAN+rVV10 single point with density of states (18 atoms, 40 k-points, 320-point k-mesh for the density of states, spin-polarised): 78 s on 16 vCPUs (AMD EPYC).", "r²SCAN+rVV10+SOC single point with density of states (18 atoms, 40 k-points, 320-point k-mesh for the density of states): 78 s on 16 vCPUs (AMD EPYC).", "Together these used 43 vCPU-hours."]}}